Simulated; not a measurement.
{"material": "amorphous SiO₂/largely crystalline HfO₂ with an oxide layer of 75% P and 25% Y", "family": "dipole layers between amorphous silica and largely crystalline hafnia", "design": {"dopant": "P", "codopant": "Y", "share": 25}, "added_cations_1e14_per_cm2": {"P": 5.44, "Y": 1.81}, "method": "Learned potentials made this structure. NEP89 quenched the two films, and PET-MAD relaxed them, and then, with every mass set to 25 u, melted the middle of the stack at 5000 K, held it at 3200 K for 4.5 ps, cooled it to 1400 K in 9 ps and then to 100 K, and relaxed it. r²SCAN at 500 eV (PAW, Γ point, dipole correction) then relaxed it for up to 12 steps, towards 0.12 eV/Å. Atoms tagged 0 stayed where the potentials put them, and those tagged 2 moved as one body. The undoped stacks' and crystalline oxides' values were calculated beforehand in the DFT code, with the same PAW files. A threshold shift is the vacuum step of a blank, which is the same stack with a layer of HfO₂, less this stack's. Each film's order is measured by the strongest Bragg peak of its outermost 12 cations, which is 1 in a perfect crystal. With only that many atoms, even a glass has a sizeable peak by chance. They are mostly atoms that are held during the melt, so either film can be less ordered nearer the layer. A cell counts only if a chain of bonds to oxygen joins the silica to the hafnia. By our own rule, a bond is within 1.25 times the sum of two covalent radii, or 3.1 Å for Ag, Cd, Hg, Tl, Pb, Bi and Po. This test wasn't applied to the blank's cells, or to those of the check against measurements. In trials with P alone, no chain of bonds joined the silica to the hafnia in 3 of 16 cells. The shift of such a cell is that of two separate faces with the oxide between them, and not of a bonded gate stack.", "check_against_measurements": "This method missed its check: for six elements, differences between mean shifts were 0.32 V off, where 0.25 was allowed and predicting no change gives 0.44. That supports a large change's direction, and not its size. The other quantities are unchecked. No measured shift was compared for P. Measured with Y alone, in other stacks: −0.14 V for 0.1 nm of its oxide, and −0.22 V for 0.7 nm (Zheng et al., IEEE Transactions on Electron Devices, 2022).", "limits": "There is no silicon channel, gate metal or fixed charge, and the layer was put at the interface by hand. The potentials have no explicit long-range electrostatics. PET-MAD's energies favour large dipoles more than r²SCAN's do, so it probably exaggerates differences between layers. The slab's free faces can set its gap. The melt's height is fixed by an assumed volume for each oxide, which the added thickness mostly repeats.", "zero_of_the_shifts": "The blank only adds HfO₂ to HfO₂, which should shift nothing, yet its vacuum step lies 0.26 ± 0.05 V from that of the stack with no layer, for an unknown cause. So the zero of these shifts is unsure by about that much, and those from the blank were mostly more negative than the measured ones.", "threshold_shift_of_all_cells_V": {"mean": -0.42, "standard_error": 0.111, "cells": 114, "mean_from_the_stack_with_no_layer": -0.139}, "r2SCAN": {"vacuum_step_hafnia_less_silica_eV": -0.45, "slab_gap_eV": 4.137, "highest_filled_state_shares": {"O": 0.96, "Si": 0.0, "Hf": 0.04, "P": 0.0, "Y": 0.0}, "lowest_empty_state_shares": {"O": 0.45, "Si": 0.01, "Hf": 0.53, "P": 0.01, "Y": 0.01}, "threshold_shift_V": -1.404, "largest_force_left_eV_per_angstrom": 0.862, "dopants": {"P": {"effective_coordination_number": 3.93, "oxygen_bond_angstrom": 1.54, "share_of_its_oxygens_on_Si": 0.09, "share_of_its_oxygens_on_Hf": 0.7}, "Y": {"effective_coordination_number": 4.04, "oxygen_bond_angstrom": 2.181, "share_of_its_oxygens_on_Si": 0.44, "share_of_its_oxygens_on_Hf": 0.22}}, "strongest_Bragg_peak_of_the_outermost": {"Hf": 1.0, "Si": 0.56}, "fewest_bonds_to_cut_to_part_the_films": 6, "Si_O_Si_bridges": 45, "oxygens_on_one_Si": 6, "O_O_bonds": 0}, "structure_from_the_learned_potentials": {"cell_angstrom": [10.5, 10.5, 30.0], "elements": "O O O O O O O O O O Si O O Si O Si O Si Si Si O O Si O Si Si O O O O O O O O O Si Si Si Si O O O O Si Si Si Si O O O O O O Si O Si Si Si O Si Si O O O Si O O O O O O O Hf O O Hf O O O Hf Hf O Hf O Hf Hf Hf Hf O Hf O O Hf O O O Hf Hf Hf O O O O O O O O O O O O Hf Hf O Hf Hf O O O Hf O O Hf O O O O O Hf O O O O O O Hf O O Hf O O O O Hf O P O O O O O O P O O O O P O O O P O O Y O P Y P O", "tags": "00000010100110011001011100111000000101111111001101010010101110101011111111121122221111221121212211222221111222121122121111112121212212212211222211111111111111111111111111", "positions_angstrom": [[5.554, 1.892, 6.2], [6.562, 4.452, 5.692], [10.26, 9.547, 7.637], [0.335, 1.472, 8.756], [4.855, 10.169, 7.564], [3.696, 0.195, 5.224], [9.699, 4.529, 11.472], [0.95, 10.071, 5.311], [1.433, 8.03, 11.571], [6.982, 8.707, 7.665], [5.445, 3.518, 6.494], [0.864, 8.73, 13.951], [5.914, 8.831, 12.654], [2.313, 3.588, 6.128], [0.058, 5.784, 7.903], [3.47, 7.516, 9.577], [2.171, 6.21, 13.026], [0.138, 5.9, 6.288], [1.889, 1.726, 8.36], [4.686, 4.325, 13.447], [4.656, 7.613, 8.47], [2.044, 7.135, 8.886], [1.06, 7.413, 13.0], [8.094, 3.736, 9.484], [2.177, 0.62, 5.684], [10.296, 10.442, 8.966], [7.276, 3.847, 11.903], [1.69, 0.029, 12.15], [9.184, 2.014, 11.342], [8.821, 9.131, 5.607], [3.919, 3.954, 6.036], [5.776, 3.847, 8.084], [0.394, 7.495, 5.939], [2.238, 0.575, 7.292], [6.264, 9.827, 5.424], [5.868, 9.948, 11.485], [7.304, 8.705, 6.052], [1.935, 9.407, 10.941], [0.795, 6.172, 9.314], [10.136, 6.696, 12.903], [8.921, 10.417, 9.812], [6.189, 5.459, 10.127], [3.344, 9.01, 10.266], [2.692, 5.543, 11.6], [7.601, 5.665, 6.134], [6.919, 4.729, 8.888], [8.732, 0.458, 11.325], [3.752, 6.464, 10.792], [7.612, 5.646, 7.757], [3.452, 4.189, 12.252], [9.173, 5.46, 5.688], [9.654, 10.124, 12.379], [2.057, 3.175, 7.675], [10.387, 9.056, 6.095], [0.928, 9.724, 9.798], [5.102, 0.3, 6.08], [6.69, 5.365, 11.67], [5.566, 8.991, 8.43], [1.57, 5.174, 10.456], [0.479, 10.182, 13.296], [8.585, 3.459, 11.011], [7.103, 7.134, 5.597], [5.573, 5.526, 12.809], [1.957, 2.213, 5.261], [9.448, 6.132, 11.567], [1.336, 4.87, 5.778], [5.964, 9.383, 9.958], [7.879, 6.447, 11.772], [4.684, 0.488, 11.697], [10.04, 6.756, 10.187], [2.706, 1.699, 9.744], [7.205, 0.394, 11.78], [6.691, 1.691, 14.62], [5.256, 3.952, 19.03], [8.243, 5.03, 19.595], [1.332, 7.25, 23.244], [6.396, 7.311, 19.227], [0.773, 4.756, 18.522], [8.332, 5.885, 24.72], [10.083, 4.585, 24.349], [4.835, 2.001, 23.247], [4.835, 5.882, 24.716], [9.889, 5.759, 20.499], [1.484, 8.781, 17.522], [5.662, 8.844, 14.624], [8.426, 8.286, 19.34], [6.581, 9.834, 24.346], [6.585, 4.589, 24.347], [3.115, 2.462, 19.22], [6.392, 0.802, 20.575], [6.581, 8.361, 22.954], [1.411, 1.865, 21.156], [1.332, 1.999, 23.248], [5.479, 1.532, 18.787], [1.331, 8.69, 24.769], [8.33, 0.632, 24.723], [4.901, 8.71, 18.828], [10.197, 0.851, 20.618], [10.08, 9.836, 24.347], [3.083, 3.111, 22.962], [10.083, 3.111, 22.961], [8.329, 8.691, 24.766], [4.836, 3.442, 24.773], [7.762, 5.961, 17.012], [1.092, 6.907, 21.084], [3.276, 7.68, 19.22], [4.831, 1.876, 21.212], [4.829, 0.632, 24.719], [10.083, 8.361, 22.957], [3.082, 8.362, 22.957], [2.687, 6.112, 16.28], [8.332, 7.249, 23.241], [1.087, 2.837, 18.141], [10.176, 7.141, 18.931], [4.832, 7.25, 23.242], [3.084, 4.585, 24.349], [1.709, 9.919, 20.676], [1.333, 5.881, 24.717], [7.221, 9.984, 19.105], [6.579, 5.426, 18.567], [10.149, 2.279, 19.227], [5.649, 9.215, 16.945], [1.431, 8.264, 19.738], [8.742, 2.16, 14.606], [8.333, 3.442, 24.773], [7.295, 7.533, 15.069], [10.08, 5.833, 22.761], [8.622, 7.233, 21.04], [8.333, 1.999, 23.248], [8.279, 1.467, 21.055], [1.332, 3.439, 24.776], [3.075, 0.584, 22.762], [6.834, 1.818, 16.505], [3.082, 5.834, 22.762], [10.078, 0.583, 22.763], [3.142, 0.843, 20.635], [4.832, 8.69, 24.77], [6.58, 0.584, 22.762], [7.3, 10.452, 17.006], [4.877, 9.858, 20.489], [1.329, 0.631, 24.721], [6.584, 5.834, 22.759], [6.585, 3.112, 22.959], [3.081, 9.837, 24.347], [5.063, 5.806, 17.076], [9.839, 1.548, 15.505], [3.401, 10.208, 18.357], [3.594, 9.4, 14.038], [5.363, 2.891, 13.565], [4.185, 4.771, 14.906], [4.928, 0.552, 15.071], [2.84, 1.42, 13.973], [3.474, 0.266, 14.68], [2.579, 0.0, 15.983], [9.664, 6.856, 15.751], [9.286, 0.542, 16.507], [4.063, 2.839, 17.015], [2.175, 10.159, 17.441], [4.572, 7.2, 15.064], [8.319, 8.402, 17.206], [0.288, 0.767, 14.482], [4.512, 2.716, 18.425], [1.25, 0.734, 17.925], [0.2, 2.607, 16.219], [3.217, 1.864, 11.781], [9.862, 9.572, 19.77], [4.15, 6.004, 15.889], [0.784, 6.43, 17.11], [8.241, 7.174, 16.187], [7.216, 10.247, 14.921]]}, "structure_after_r2SCAN": {"cell_angstrom": [10.5, 10.5, 30.0], "elements": "O O O O O O O O O O Si O O Si O Si O Si Si Si O O Si O Si Si O O O O O O O O O Si Si Si Si O O O O Si Si Si Si O O O O O O Si O Si Si Si O Si Si O O O Si O O O O O O O Hf O O Hf O O O Hf Hf O Hf O Hf Hf Hf Hf O Hf O O Hf O O O Hf Hf Hf O O O O O O O O O O O O Hf Hf O Hf Hf O O O Hf O O Hf O O O O O Hf O O O O O O Hf O O Hf O O O O Hf O P O O O O O O P O O O O P O O O P O O Y O P Y P O", "tags": "00000010100110011001011100111000000101111111001101010010101110101011111111121122221111221121212211222221111222121122121111112121212212212211222211111111111111111111111111", "positions_angstrom": [[5.554, 1.892, 6.2], [6.562, 4.452, 5.692], [10.26, 9.547, 7.637], [0.335, 1.472, 8.756], [4.855, 10.169, 7.564], [3.696, 0.195, 5.224], [9.711, 4.533, 11.403], [0.95, 10.071, 5.311], [1.416, 8.033, 11.555], [6.982, 8.707, 7.665], [5.445, 3.518, 6.494], [0.804, 8.71, 13.944], [5.831, 8.766, 12.525], [2.313, 3.588, 6.128], [0.058, 5.784, 7.903], [3.461, 7.54, 9.574], [2.171, 6.222, 13.01], [0.138, 5.9, 6.288], [1.889, 1.726, 8.36], [4.689, 4.313, 13.404], [4.656, 7.613, 8.47], [2.043, 7.161, 8.864], [1.051, 7.416, 12.991], [8.071, 3.712, 9.476], [2.177, 0.62, 5.684], [10.296, 10.442, 8.966], [7.306, 3.861, 11.928], [1.621, 0.041, 12.128], [9.162, 2.01, 11.339], [8.821, 9.131, 5.607], [3.919, 3.954, 6.036], [5.776, 3.847, 8.084], [0.394, 7.495, 5.939], [2.238, 0.575, 7.292], [6.264, 9.827, 5.424], [5.842, 9.944, 11.446], [7.304, 8.705, 6.052], [1.922, 9.416, 10.946], [0.802, 6.192, 9.298], [10.148, 6.672, 12.841], [8.928, 10.404, 9.832], [6.16, 5.415, 10.135], [3.342, 9.024, 10.277], [2.682, 5.575, 11.583], [7.601, 5.665, 6.134], [6.919, 4.729, 8.888], [8.724, 0.455, 11.337], [3.745, 6.488, 10.78], [7.612, 5.646, 7.757], [3.446, 4.233, 12.226], [9.173, 5.46, 5.688], [9.608, 10.139, 12.419], [2.057, 3.175, 7.675], [10.387, 9.056, 6.095], [0.956, 9.724, 9.761], [5.102, 0.3, 6.08], [6.692, 5.369, 11.676], [5.566, 8.991, 8.43], [1.568, 5.2, 10.438], [0.452, 10.174, 13.31], [8.585, 3.459, 10.997], [7.103, 7.134, 5.597], [5.572, 5.545, 12.812], [1.957, 2.213, 5.261], [9.451, 6.135, 11.513], [1.336, 4.87, 5.778], [5.993, 9.428, 9.919], [7.882, 6.456, 11.694], [4.699, 0.518, 11.646], [10.047, 6.791, 10.152], [2.703, 1.704, 9.735], [7.193, 0.377, 11.818], [6.724, 1.552, 14.26], [5.254, 3.453, 18.596], [8.169, 4.668, 19.058], [1.252, 6.756, 22.759], [6.348, 6.879, 18.872], [0.587, 4.223, 18.672], [8.252, 5.391, 24.235], [10.002, 4.092, 23.864], [4.755, 1.507, 22.762], [4.755, 5.388, 24.231], [9.836, 5.297, 20.101], [1.463, 8.489, 17.043], [5.537, 8.672, 14.493], [8.332, 7.792, 18.849], [6.5, 9.34, 23.861], [6.505, 4.095, 23.862], [3.216, 1.924, 18.795], [6.355, 0.247, 20.179], [6.501, 7.868, 22.469], [1.334, 1.442, 20.429], [1.252, 1.506, 22.763], [5.571, 1.031, 18.23], [1.251, 8.196, 24.284], [8.25, 0.138, 24.238], [4.779, 8.119, 18.389], [10.096, 0.226, 20.188], [10.0, 9.342, 23.862], [3.003, 2.617, 22.478], [10.003, 2.618, 22.476], [8.249, 8.197, 24.281], [4.756, 2.948, 24.288], [7.314, 5.393, 16.386], [0.97, 6.484, 20.607], [3.134, 7.242, 18.89], [4.763, 1.315, 20.725], [4.749, 0.138, 24.234], [10.002, 7.867, 22.472], [3.002, 7.869, 22.472], [2.313, 5.799, 16.065], [8.252, 6.756, 22.757], [0.957, 2.297, 18.37], [10.1, 6.613, 18.378], [4.751, 6.756, 22.757], [3.004, 4.092, 23.864], [1.562, 9.405, 20.322], [1.253, 5.387, 24.232], [7.291, 9.595, 18.704], [6.468, 4.986, 18.166], [9.759, 1.745, 18.952], [5.532, 8.992, 16.64], [1.269, 7.812, 19.203], [8.784, 2.099, 14.483], [8.253, 2.949, 24.288], [7.073, 7.217, 14.634], [10.0, 5.339, 22.276], [8.549, 6.805, 20.58], [8.252, 1.505, 22.764], [8.202, 0.899, 20.688], [1.252, 2.945, 24.291], [2.995, 0.09, 22.277], [6.742, 1.869, 16.104], [3.002, 5.341, 22.278], [9.998, 0.089, 22.278], [3.099, 0.248, 20.149], [4.752, 8.196, 24.285], [6.5, 0.09, 22.278], [7.005, 10.494, 16.814], [4.877, 9.288, 20.028], [1.249, 0.137, 24.236], [6.504, 5.34, 22.274], [6.505, 2.618, 22.474], [3.001, 9.343, 23.862], [4.635, 5.856, 17.103], [9.759, 1.475, 15.498], [3.314, 9.788, 18.102], [3.461, 9.355, 13.851], [5.293, 2.84, 13.383], [4.186, 4.705, 14.879], [4.932, 0.419, 14.79], [2.815, 1.411, 13.872], [3.443, 0.219, 14.507], [2.62, 0.011, 15.856], [9.371, 6.189, 15.338], [9.077, 0.481, 16.429], [4.083, 2.424, 16.554], [2.098, 9.84, 17.158], [4.196, 7.184, 15.064], [8.146, 7.79, 16.806], [0.29, 0.705, 14.554], [4.529, 2.245, 17.944], [1.12, 0.333, 17.781], [0.098, 2.527, 16.308], [3.267, 1.928, 11.745], [9.844, 9.018, 19.242], [3.815, 5.922, 15.821], [0.3, 5.306, 16.712], [7.974, 6.67, 15.739], [7.134, 10.102, 14.782]]}, "notes_on_the_results": {"note": "This is one small cell. Its step scatters from cell to cell by 0.6 to 1.2 V, depending on the layer, so only the mean of many is a prediction. A state's shares are as the DFT code divides it among the atoms, and another division would give other shares. In 26 of the 114 cells in the mean, cutting 3 bonds or fewer would part the two films. The other 88 have a mean shift of −0.44 ± 0.13 V."}, "run_times": ["melt and quench of 2 cells with the learned potential PET-MAD, 64 runs (170 atoms): 2,610 to 5,539 s each on 4 vCPUs (AMD EPYC, Intel Xeon).", "r²SCAN relaxation, 128 runs (170 atoms): 126 to 662 s each on 16 vCPUs (AMD EPYC, Intel Xeon).", "HSE06 single point, 3 runs (170 atoms): 481 to 887 s each on 16 vCPUs (AMD EPYC, Intel Xeon)."]}